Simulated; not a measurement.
{"formula": "PdSnS3", "space_group": "C2/m", "property": "relaxed structure and formation energy", "method": {"name": "r²SCAN+rVV10", "program": "dft", "known_error": "On crystals of molecules or chains in our tests, it missed measured formation enthalpies by 0.07 eV per atom and volumes by 3% on average. Its competing phases and elements may have used any of our builds. Put on one zero, their energies agreed within 0.13 meV per atom in nine of ten, but about one magnetic run in fifty ended in another state."}, "notes": ["A learned potential took the relaxation's first steps, and DFT finished it. No distortion of lower symmetry was looked for, except any that an order of spins or orbitals brings, so the crystal may be unstable against one.", "The values with spin–orbit coupling rest on a further run, with no atom moved. All the others leave it out.", "The hull is built from a list of measured and predicted phases of these elements, in the same method. Most of those were relaxed by a learned potential and then loosely by DFT, which in a few left the potential's cell as it was.", "In our tests the cohesive energies of 22 transition metals missed by 0.4 eV per atom on average, and a compound carries its elements' errors in proportion.", "A label such as S1 counts that element's sites, in the structure's order.", "The formation energy is relative to fcc Pd (ferromagnetic in r²SCAN+rVV10, unlike the real metal; the moments lower that metal by about 10 meV per Pd atom), grey Sn and orthorhombic S₈.", "Our list of phases has no other structure of this formula, so none was compared.", "The gap in r²SCAN+rVV10 is typically 20 to 30% too narrow, by our tests."], "values": {"formation_energy_eV_per_atom": -0.412, "energy_above_hull_meV_per_atom": 88, "cohesive_energy_eV_per_atom": 3.84, "band_gap_eV": 1.14, "gap_is_direct": false, "least_direct_gap_eV": 1.53, "density_g_per_cm3": 4.57, "volume_Å3_per_atom": 23.33, "magnetic_order": "none", "formation_energy_with_spin_orbit_eV_per_atom": -0.409, "band_gap_with_spin_orbit_eV": 1.14, "least_direct_gap_with_spin_orbit_eV": 1.53, "dimensions_of_bonding": 1, "is_polar": false, "nearest_neighbours_Å": {"Pd–S": 2.35, "Sn–S": 2.39}, "neighbours": {"Pd": "4 S (2 at 2.35 and 2 at 2.36 Å) [PdS₄ square, angles 80 to 100°]", "Sn": "4 S (2 at 2.39 and 2 at 2.43 Å) [SnS₄ tetrahedron, angles 98 to 116°]", "S1": "2 Sn at 2.39 Å (98° apart)", "S2": "2 Pd at 2.36 Å and 1 Sn at 2.43 Å", "S3": "2 Pd at 2.35 Å and 1 Sn at 2.43 Å"}, "shortest_distances_of_other_pairs_Å": {"Pd–Pd": 3.6, "Sn–Sn": 3.6, "Pd–Sn": 3.78}, "lowest_mixture_of_other_formulas": [{"formula": "SnS2", "space_group": "P-3m1", "share_of_atoms": 0.6, "formation_energy_eV_per_atom": -0.521, "structure_is_from": "the Materials Project"}, {"formula": "PdS", "space_group": "P4_2/m", "share_of_atoms": 0.4, "formation_energy_eV_per_atom": -0.469, "structure_is_from": "the Materials Project"}], "energy_above_that_mixture_meV_per_atom": 88}, "structure": {"cell": {"a": 14.735, "b": 3.595, "c": 9.247, "beta": 107.76}, "sites": [["Pd", "4i", 0.1193, 0, 0.4732], ["Sn", "4i", 0.4127, 0, 0.1864], ["S", "4i", 0.1324, 0, 0.9915], ["S", "4i", 0.3184, 0, 0.3606], ["S", "4i", 0.4154, 0, 0.6992]], "relaxed_in": "r²SCAN+rVV10", "before_relaxation": {"source": "a guess, made by putting other elements into another crystal's structure, and relaxing or resizing it with learned potentials", "space_group": "C2/m", "cell": {"a": 15.192, "b": 3.603, "c": 9.479, "beta": 107.54}, "sites": [["Pd", "4i", 0.1164, 0, 0.4659], ["Sn", "4i", 0.4168, 0, 0.1941], ["S", "4i", 0.132, 0, 0.9781], ["S", "4i", 0.3291, 0, 0.3711], ["S", "4i", 0.4161, 0, 0.7022]]}}, "notes_on_the_results": {"notes": ["Through its 4 S, Pd shares edges with 2 Pd, and corners with 4 Sn. Through its 4 S, Sn shares corners with 4 Pd and 2 Sn (Sn–S–Sn 98°).", "The strongest bonds, judged by their lengths, form chains, and the shortest contact between those is Pd–S at 3.40 Å.", "No moments survive from a start with parallel spins.", "The band gap is indirect, from the zone-boundary point k = (0, 0, 0.5) to a point near k = (0.03, 0.24, 0.49). The least direct gap lies at a point near k = (0.04, 0.2, 0.49). Here k is in the reciprocal axes of the conventional cell."]}, "run_times": {"relaxation_and_ground_state": ["The learned potential PET-MAD, first guess at the structure, which DFT may not use (10 atoms): 22 s on 4 vCPUs (AMD EPYC).", "r²SCAN+rVV10 single point, 2 runs (10 atoms): 10 s (36 k-points) and 22 s (60 k-points, spin-polarised) on 4 vCPUs (AMD EPYC).", "r²SCAN+rVV10 relaxation, 2 runs (10 atoms): 9 s (180 k-points, 2 steps) and 12 s (60 k-points, 9 steps) on 16 vCPUs (AMD EPYC).", "r²SCAN+rVV10 single point with band energies, 2 runs (10 atoms, 60 k-points): 7 s (bands at 46 k-points) and 9 s (bands at 89 k-points) on 16 vCPUs (AMD EPYC).", "r²SCAN+rVV10 single point with band energies (10 atoms, 60 k-points, bands at 30 k-points): 14 s on 4 vCPUs (AMD EPYC).", "r²SCAN+rVV10+SOC single point with band energies (10 atoms, 36 k-points, bands at 14 k-points): 9 s on 16 vCPUs (AMD EPYC).", "Together these used 17 vCPU-minutes."]}}